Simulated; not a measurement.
{"step": "C2H5* → CH3* + CH2*", "face": "Ru(0001)", "about": "Part of a network of reactions for the thermal atomic layer deposition of Ru on itself. The slab was cut from the crystal at rev-vdW-DF2's lattice (a = 2.711, c = 4.276 Å), and is 6.4 Å thick, with its lowest 50% of atoms held. In rev-vdW-DF2's tests of this slab with Cl, CO and an adatom, a finer k-mesh than the energies' moved an energy of adsorption by up to 0.01 eV (0.5%), a wider cell (where the site was the same) by 0.01 eV (0.6%), and more held layers by 0.07 eV (3.3%), where the percentages are of those energies' mean size.", "method": "Plane-wave PAW DFT in our DFT code. rev-vdW-DF2 made the structures and vibrations, from starts that learned potentials proposed, and r²SCAN+rVV10, optB88-vdW and RPBE are single points on those structures. optB88-vdW is close kin to rev-vdW-DF2, so their agreement shows little, and RPBE has no dispersion, so it binds large fragments too weakly. A star marks what is adsorbed. Each fragment is alone in its cell on a clean face, where a film that grows is crowded and rough. Energies are electronic, with no zero-point energy unless they say so. The slab is Ru64, with its lowest 32 atoms held, in a cell of 1.02 nm² by 22.5 Å, with a dipole correction. Its k-mesh is 2×2 shifted for structures and 3×3 shifted for energies, which are extrapolated from a Gaussian smearing of 0.2 eV. Each energy had a search for lower electronic states. rev-vdW-DF2's also tested for a magnet, and the other methods have spin only where it found one. Wavenumbers are with the slab held still, so by the reduced mass the stretch of a bond to one of its atoms is too low, by up to about half where that atom is much the lighter. Reactants and products are each at their lowest found, and apart, from runs that aren't among those timed here. Atoms count as bonded within 1.22 times the sum of their covalent radii plus 0.1 Å, and hollows of different stacking aren't told apart.", "search": "The learned potential PET-MAD began 18 scans and 40 guesses with the bonds half made, and refined the lowest, which it also tried at 24 other places. Another learned potential climbed from 32 copies of the lowest tops. DFT tried 2 of the lowest paths, and a lower one may exist. Moves between sites and conformers are taken to be faster than the step. One calculator jumped between all these structures, which is the likely cause of any warning on its trajectory's energy.", "known_errors": ["Against 15 barriers of small molecules on Ru, Rh, Ir and NiAl, derived from measurements (three are those of functionals that match molecular beams, one of them RPBE), the mean absolute error was 0.41 eV (46% of the mean size) in rev-vdW-DF2, 0.50 (55%) in r²SCAN+rVV10, 0.35 (39%) in optB88-vdW and 0.16 (18%) in RPBE. On average rev-vdW-DF2 put the 7 from the gas 0.56 eV (77%) too low, the 5 splittings on the surface 0.29 eV (31%) too low and the 3 recombinations 0.28 eV (22%) too high. In rev-vdW-DF2, 29 differences between them of over 0.2 eV (0.87 on average) were 58% off, and 86% had the right sign. So rev-vdW-DF2 missed our pass mark (0.2 eV and 25%, with differences under 50% off and 85% right in sign). RPBE met it. Trends between faces are barely tested. No measured case had a halogen, a precursor or a large ligand, or was on Mo or a silicide.", "A random 162 steps were searched again on PET-MAD alone, about three times as hard and from another seed. In rev-vdW-DF2 its top was over 0.1 eV lower (about 14% of a typical barrier) in 24, and that much higher in 11. Only 10 of the lower ones were converged saddles that lead to the products, and those were at most 0.5 eV lower.", "As a test of the program alone, VASP made r²SCAN+rVV10 single points on the same structures for 1099 steps of smaller fragments without spin. Its barriers differed from our DFT code's by a mean 0.004 eV (0.6% of their mean size), and by at most 0.03."], "outcome": "The top is a saddle that was converged on DFT's forces, with a negative curvature along its mode. DFT relaxations from its two sides gave the structures before and after it. Those could stop at 0.05 eV/Å, so either may be a shelf and no true minimum.", "top_above_the_reactants_eV": {"rev-vdW-DF2": 0.95, "r²SCAN+rVV10": 0.98, "optB88-vdW": 0.99, "RPBE": 1.09, "range": "0.14 eV, 14% of their mean size (0.04 eV without RPBE)"}, "reaction_energy_eV": {"rev-vdW-DF2": -0.36, "r²SCAN+rVV10": -0.47, "optB88-vdW": -0.24, "RPBE": -0.11, "range": "0.36 eV, 122% of their mean size (0.23 eV without RPBE)", "signs": "agree"}, "rates": {"about": "By transition-state theory, at kT/h over the highest in free energy of the top and the two sides, with no tunnelling, diffusion or count of equivalent paths. Where two fragments meet, a constant is per site, and is to be multiplied by both coverages. The adsorbate's atoms vibrate harmonically on a rigid slab, with imaginary modes and those under 50 cm⁻¹ raised to that, which understates the entropy of what is loosely bound.", "°C": [200, 300, 400], "forward": {"rev-vdW-DF2_zero_point_change_to_the_top_eV": -0.12, "rev-vdW-DF2_prefactor_over_the_top_at_300_°C_per_s": "1.3e+13", "log10_rate_constant_per_s": {"rev-vdW-DF2": [4.2, 5.9, 7.0], "r²SCAN+rVV10": [3.9, 5.6, 6.8], "optB88-vdW": [3.8, 5.5, 6.7], "RPBE": [2.7, 4.6, 6.0], "range": [1.5, 1.3, 1.0], "range_without_RPBE": [0.4, 0.4, 0.3]}}, "backward": {"rev-vdW-DF2_zero_point_change_to_the_top_eV": 0.06, "rev-vdW-DF2_prefactor_over_the_top_at_300_°C_per_s": "3.4e+13", "log10_rate_constant_per_s": {"rev-vdW-DF2": [-1.1, 1.5, 3.3], "r²SCAN+rVV10": [-2.5, 0.3, 2.3], "optB88-vdW": [-0.2, 2.2, 3.9], "RPBE": [0.1, 2.5, 4.2], "range": [2.6, 2.2, 1.9], "range_without_RPBE": [2.3, 1.9, 1.6]}}}, "in_rev-vdW-DF2": {"apart": {"C2H5*": "C to 3 Ru; H to 1 Ru (×2)", "CH2*": "C to 3 Ru; H to 1 Ru", "CH3*": "C to 3 Ru"}, "along_the_path": {"before": {"eV_against_the_top_on_the_structures_mesh": -0.86, "parting_C1–C4_Å": 1.52, "bonded": "C to 3 Ru; C to 1 Ru; H to 1 Ru"}, "top": {"eV_against_the_top_on_the_structures_mesh": 0.0, "parting_C1–C4_Å": 2.01, "bonded": "C to 3 Ru; C to 1 Ru"}, "after": {"eV_against_the_top_on_the_structures_mesh": -1.14, "parting_C1–C4_Å": 3.18, "bonded": "C to 3 Ru (×2); H to 1 Ru"}}, "at_the_top": {"bonds_to_the_slab_Å": {"C1–Ru(s)": [2.07, 2.18, 2.18], "C4–Ru(s)": [2.28]}, "own_bonds_Å": {"C1–H2": 1.13, "C1–H3": 1.13, "C4–H5": 1.09, "C4–H6": 1.11, "C4–H7": 1.09}, "bader_charge_e": -0.38, "bader_charges_e": {"C1": -0.41, "H2": 0.06, "H3": 0.05, "C4": -0.17, "H5": 0.03, "H6": 0.03, "H7": 0.03}, "work_function_eV": {"clean": 5.3, "with_it": 4.73}, "d_band_centre_of_the_bonded_atoms_when_clean_eV": -1.46, "largest_move_of_a_slab_atom_Å": 0.14, "wavenumbers_cm-1": "535i 83 116 211 300 314 321 454 652 801 831 935 1161 1252 1358 1372 2644 2670 2757 2999 3076", "structure_Å": "C1 0.00 0.00 1.50; H2 0.09 0.98 2.06; H3 -0.80 -0.57 2.06; C4 1.55 -0.90 2.40; H5 1.84 -0.01 2.98; H6 2.49 -1.44 2.14; H7 0.93 -1.59 2.97; Ru(s) -1.41 -0.79 0.04; Ru(s) -0.02 1.62 0.04; Ru(s) 1.36 -0.78 0.14"}}, "run_times": ["a search for a fragment's poses with the learned potential PET-MAD (71 atoms): 97 s on 16 vCPUs (AMD EPYC).", "a search for a step's saddles with the learned potential PET-MAD (71 atoms): 765 s on 16 vCPUs (AMD EPYC).", "rev-vdW-DF2 search for a saddle and its ends in our DFT code, with the learned potential PET-MAD choosing the steps (71 atoms): 450 s on 16 vCPUs (AMD EPYC).", "rev-vdW-DF2 relaxation of a slab in our DFT code (64 atoms): 29 s on 16 vCPUs (AMD EPYC).", "rev-vdW-DF2 single point on a slab in our DFT code, with a search for lower electronic states, 3 runs (64 to 71 atoms): 16 to 327 s each on 16 vCPUs (AMD EPYC, Intel Xeon).", "r²SCAN+rVV10 single point on a slab in our DFT code, with a search for lower electronic states, 2 runs (64 to 71 atoms): 108 to 130 s each on 16 vCPUs (AMD EPYC).", "optB88-vdW single point on a slab in our DFT code, with a search for lower electronic states, 2 runs (64 to 71 atoms): 32 to 56 s each on 16 vCPUs (AMD EPYC).", "RPBE single point on a slab in our DFT code, with a search for lower electronic states, 2 runs (64 to 71 atoms): 24 to 31 s each on 16 vCPUs (AMD EPYC).", "searches for saddles and their ends with a learned potential, and not DFT (71 atoms): 16 s on one shared H100.", "rev-vdW-DF2 force constants of an adsorbate by finite differences in our DFT code, 2 runs (71 atoms): 222 to 305 s each on 16 vCPUs (AMD EPYC)."]}